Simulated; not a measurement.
{"formula": "Sc2(SeO3)3", "space_group": "P6_3/m", "property": "point defect", "of": {"defect": "F on O's site", "site": ["O", "12i", 0.1678, 0.7489, 0.5783]}, "method": {"name": "r²SCAN supercell at one k-point, searched from several starting structures in PBEsol, corrected for its size, and set against HSE06's band edges", "program": "VASP 6.6.1, with our DFT code for the band edges and the permittivity, and pydefect 0.10.1 for the correction"}, "notes": ["Charges from +1 to −1 were calculated, in a supercell of 84 atoms whose images lie 11.2 Å apart. There, at one mean-value k-point, away from Γ, VASP relaxed twelve defect structures with PBEsol, and then, with r²SCAN, the best at each charge that the defect held. A relaxation stops, often at its first step in the second functional, once it is predicted to gain under 4 meV more in the first or 8 meV in the second, and that gain is counted. One that runs out of steps may have up to 50 meV left. The size correction (after Kumagai and Oba) uses a static permittivity of 7.5 to 9.1 by axis. Of two sites it is on the one that is lowest at a charge of +1, by 0.12 eV in PBEsol. Its other charges were started only there, and on another site its levels may differ.", "The remaining notes are on the crystal's structure and ground state.", "The gap in r²SCAN is typically 20 to 30% too narrow, by our tests."], "caution": "Some of these results are doubtful; see the notes after them.", "values": {"host_band_gap_eV": 5.71, "stable_charges": [1, 0, -1], "transition_levels": [{"charges": "+1/0", "above_valence_band_eV": 2.71, "below_conduction_band_eV": 3.01}, {"charges": "0/-1", "above_valence_band_eV": 3.53, "below_conduction_band_eV": 2.19}], "formation_energy_with_fermi_level_at_valence_band_top_eV": {"+1": -1.31, "0": 1.39, "-1": 4.92}, "formation_energy_with_fermi_level_in_mid_gap_eV": 1.39, "growth_for_these_energies": {"favours_the_defect": "most", "chemical_potentials_from_elements_at_0_K_eV": {"F": -2.9, "O": -1.1}, "in_equilibrium_with": ["O₂ gas at 1000 K and 1 bar", "elemental Se", "solid Sc(SeO₃)F from the Materials Project"]}, "unpaired_electrons": {"+1": 0, "0": 1, "-1": 0}, "capture_of_a_carrier": {"charge_before": 1, "captures": "electron", "zero_phonon_line_eV": 3.01, "relaxation_energy_eV": 1.9, "mean_phonon_energy_meV": 53, "huang_rhys_factor": 35.7, "classical_barrier_to_nonradiative_capture_eV": 0.16, "emission_peak_if_radiative_eV": 1.1, "emission_width_at_300_K_eV": 0.85}}, "structure": {"cell": {"a": 8.187, "c": 7.671}, "sites": [["Sc", "4f", "1/3", "2/3", 0.0449], ["Se", "6h", 0.3018, 0.0319, 0.25], ["O", "6h", 0.1275, 0.509, 0.25], ["O", "12i", 0.1678, 0.7489, 0.5783]], "relaxed_in": "r²SCAN", "starting_structure": "a measured one from the Crystallography Open Database"}, "ground_state": {"method": "r²SCAN", "program": "our DFT code", "energy_above_hull_meV_per_atom": 0, "magnetic_order": "none"}, "notes_on_the_results": {"notes": ["Aligned by the mean electrostatic potential, HSE06's valence-band top lies 0.63 eV below r²SCAN's, and its conduction-band bottom 0.58 eV above r²SCAN's, whose gap is 4.50 eV with the supercell's settings. Unless it is said below, a deep level stays put while those edges move, so its depth changes by that edge's shift.", "At a charge of +1, it has 1 Se at 1.92 Å and 1 Sc at 2.19 Å, where O had 1 Se at 1.68 Å and 1 Sc at 2.02 Å. At a charge of 0, with one unpaired electron and 60% of the atoms' spin on one Se, it has 1 Sc at 1.92 Å, where O had 1 Se at 1.68 Å and 1 Sc at 2.02 Å (of which 1 Se is now 2.55 Å away), and lies 0.4 Å off the site. At a charge of −1, it has 1 Sc at 1.95 Å, where O had 1 Se at 1.68 Å and 1 Sc at 2.02 Å (of which 1 Se is now 2.47 Å away), and lies 0.8 Å off the site, and one O atom has moved 0.9 Å away from the defect's site.", "At a charge of +1 the defect can capture an electron from the conduction-band bottom, which frees 3.01 eV. The atoms then move, by 6.7 amu^½ Å in mass-weighted distance, and give 1.90 eV to phonons, so the emission peaks at 1.10 eV. Of that relaxation, 0.30 eV is the correction for the cell's size, mostly for the ions' polarisation beyond it. The motion and its forces are only those within the cell. By the forces that set off that motion, the phonons' mean energy is 53 meV, and so the Huang–Rhys factor is 36. That makes the band 0.75 eV wide at half its height in the cold, and 0.85 eV at 300 K. The two states' parabolas cross 0.16 eV up, which is the classical barrier to capture without light. Any error in HSE06's gap passes into these energies. Stiff modes rule the phonons' mean energy, so the Huang–Rhys factor is a lower bound. The electron is taken from its band's edge, though by this method it first traps itself in this crystal, by 0.52 eV, which would lower the zero-phonon line by as much. In our tests in GaN, this method's emission peaks were 0.15 to 0.9 eV too low.", "At a charge of −1 at least one starting structure didn't settle, or rearranged the whole cell, and is left out.", "F₂ and O₂ are taken as no richer than at 1000 K and 1 bar, and all else is at 0 K. With the Fermi level less than 1.31 eV above the valence-band top, or less than 0.79 eV below the conduction-band bottom, its energy is below zero, so it would form until it had pushed the Fermi level back. The supercell's shape and volume were held, and the strain around this F reaches its images, so the formation energies may be too high or too low.", "Only the nearest neighbours are listed, so longer bonds may be left out. HSE06 often makes so wide a gap too narrow, by a few tenths of an eV or, in the widest, by over 2 eV, so levels may lie further from one edge or both than is given, and one just inside the true gap may be missed. The edges' error also passes into the formation energies of charged states, and of those with a shallow or localised carrier."], "on_the_method": {"known_error": "Twenty donors' levels were 0.15 eV from measured ones on average, but the seven deeper than 0.1 eV were 0.4 off and the worst 1.4; formation energies were 0.5 eV off for Schottky and Frenkel pairs, nearly all in halides, and a like calculation of neutral oxygen vacancies was 0.8 eV off."}}, "run_times": {"this_property": ["Our DFT code, r²SCAN single point (28 atoms, 3×3×3 k-mesh): 9 s on 4 vCPUs (Intel Xeon 6975P-C).", "Our DFT code, HSE06 single point with band energies (28 atoms, 3×3×3 k-mesh, bands at 1 k-point): 2.0 min on 16 vCPUs (Intel Xeon).", "Our DFT code, r²SCAN single point with band energies (28 atoms, 4×4×4 k-mesh, bands at 4 k-points): 30 s on 4 vCPUs (Intel Xeon).", "Our DFT code, r²SCAN DFPT Γ-point phonons, permittivity and Born charges with their ground state (28 atoms, 3×3×3 k-mesh, further k-points of its own for the field's response): 78 s on 16 vCPUs (AMD EPYC).", "pydefect, finite-size charge corrections, 12 runs: 2 to 3 s each on 4 vCPUs (AMD EPYC), summing to 26 s.", "Its runs, timed or not, include those on the perfect crystal, and any on an element, but not those behind its hull of competing phases."]}}